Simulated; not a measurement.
{"formula": "Y8Sn5Sb", "space_group": "I-4", "property": "magnetic ground state among collinear orders", "method": {"name": "r²SCAN", "program": "dft", "known_error": "On metals with no moment on V to Ni or in an f shell in our tests, it told rightly whether a magnet has a net moment or is an antiferromagnet in 4 of 7, gave moments to 7 of 18 that have no magnetic order, and made weak magnets' moments several times too large. Its competing phases and elements may have used any of our builds. Put on one zero, their energies agreed within 0.13 meV per atom in nine of ten, but about one magnetic run in fifty ended in another state."}, "notes": ["The moments are spins alone, and a site's is that within a sphere whose radius is about 0.4 of its atom's shortest bond.", "A label such as Y1 counts that element's sites, in the structure's order.", "The values with spin–orbit coupling rest on a further run, with no atom moved and the spins started along c. All the others leave it out.", "The polarisation is averaged over about 0.1 eV."], "caution": "Some of these results are doubtful; see the notes after them.", "structure": {"cell": {"a": 9.282, "c": 9.286}, "sites": [["Y", "8g", 0.0705, 0.1787, 0.3045], ["Y", "8g", 0.0713, 0.3197, 0.9439], ["Sn", "2a", 0, 0, 0], ["Sn", "8g", 0.1256, 0.2501, 0.6241], ["Sb", "2c", 0, 0.5, 0.25]], "relaxed_in": "r²SCAN", "starting_structure": "a calculated one from the Alexandria database"}, "values": {"magnetic_order": "ferromagnetic", "kind_of_order_is_decided_in_this_method": false, "net_moment_μB_per_formula_unit": 0.87, "magnetisation_T": 0.025, "site_moments_μB": {"Y1": 0.06, "Y2": 0.05}, "spin_polarisation_at_fermi_level_percent": 65, "with_spin_orbit": {"net_spin_moment_μB_per_formula_unit": 0.9}, "without_it_on_the_same_k_points": {"net_spin_moment_μB_per_formula_unit": 0.9}, "list_of_orders": [{"order": "parallel spins", "energy_meV_per_magnetic_atom": 0}, {"order": "no moments", "energy_meV_per_magnetic_atom": 1.3}]}, "ground_state": {"method": "r²SCAN", "program": "dft", "energy_above_hull_meV_per_atom": 21}, "notes_on_the_results": {"notes": ["By their coarse meshes of k-points, the list's energies can be several meV off.", "The magnetic order is undecided, since no order with opposed spins was tried. The values are for parallel spins. DFT often gives a metal weak moments that the real one lacks, so this one's may not be real.", "This is the lowest state found from two collinear starts. The list's distances and energies, per Y, are from rougher runs with fewer k-points, on the structure relaxed from parallel spins. With the full k-points, and relaxed only where that promised a gain, the best other state lies 1.4 meV per Y higher."]}}